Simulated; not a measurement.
{"formula": "BaGeP2", "space_group": "C2/c", "property": "electric field gradients and quadrupole couplings", "method": {"name": "r²SCAN+rVV10", "program": "dft", "known_error": "In our tests on 74 crystals, 83 quadrupole couplings of various elements lay typically 10% from the measured ones, and within 25% four times in five, though small ones can be far off."}, "notes": ["The gradients are for atoms at rest. Vzz is the tensor's principal value of largest size. A coupling is the size of eQVzz/h, for the isotope's tabulated quadrupole moment Q (Stone, IAEA, INDC(NDS)-0833, 2021). A site's number counts its element's sites in the structure's order."], "caution": "Some of these results are doubtful; see the notes after them.", "structure": {"cell": {"a": 10.617, "b": 10.615, "c": 14.821, "beta": 100.19}, "sites": [["Ba", "8f", 0.0357, 0.1866, 0.3958], ["Ba", "8f", 0.2162, 0.4366, 0.1128], ["Ge", "8f", 0.1032, 0.1885, 0.6644], ["Ge", "8f", 0.1455, 0.4375, 0.8343], ["P", "4e", 0, 0.4253, 0.25], ["P", "4e", 0, 0.948, 0.25], ["P", "8f", 0.0458, 0.3138, 0.9317], ["P", "8f", 0.2056, 0.0619, 0.5693], ["P", "8f", 0.2389, 0.187, 0.2506]], "relaxed_in": "r²SCAN+rVV10", "starting_structure": "a calculated one from the Alexandria database"}, "values": {"sites": {"Ba1": {"Vzz_1e21_V_per_m2": 6.19, "asymmetry": 0.76, "Vzz_axis": "at 53° to its shortest bond (to P)", "isotope": "137Ba", "quadrupole_coupling_size_MHz": 35.3, "highest_NQR_line_MHz": 19.3}, "Ba2": {"Vzz_1e21_V_per_m2": 5.6, "asymmetry": 0.43, "Vzz_axis": "at 55° to its shortest bond (to P)", "isotope": "137Ba", "quadrupole_coupling_size_MHz": 32.0, "highest_NQR_line_MHz": 16.5}, "Ge1": {"Vzz_1e21_V_per_m2": -1.61, "asymmetry": 0.83, "isotope": "73Ge", "quadrupole_coupling_size_MHz": 7.64, "highest_NQR_line_MHz": 1.2}, "Ge2": {"Vzz_1e21_V_per_m2": -1.66, "asymmetry": 0.99, "isotope": "73Ge", "quadrupole_coupling_size_MHz": 7.86, "highest_NQR_line_MHz": 1.2}, "P1": {"Vzz_1e21_V_per_m2": -8.4, "asymmetry": 0.57}, "P2": {"Vzz_1e21_V_per_m2": -8.41, "asymmetry": 0.59}, "P3": {"Vzz_1e21_V_per_m2": -8.49, "asymmetry": 0.68}, "P4": {"Vzz_1e21_V_per_m2": -7.74, "asymmetry": 0.94}, "P5": {"Vzz_1e21_V_per_m2": -8.41, "asymmetry": 0.58}}}, "ground_state": {"method": "r²SCAN+rVV10", "program": "dft", "energy_above_hull_meV_per_atom": 25, "magnetic_order": "none"}, "notes_on_the_results": {"notes": ["Where the asymmetry is near 1, Vzz's sign and axis say little.", "The remaining notes are on the crystal's structure and ground state.", "At its size, the gap in r²SCAN+rVV10 is typically 20 to 40% too narrow, by our tests, and can be under half the real one."]}, "run_times": {"this_property": ["r²SCAN+rVV10 single point with electric field gradients (32 atoms, 48 k-points): 24 s on 16 vCPUs (AMD EPYC)."]}}